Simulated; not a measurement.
{"material": "amorphous SiO₂/largely crystalline HfO₂ with an oxide layer of 75% La and 25% P", "family": "dipole layers between amorphous silica and largely crystalline hafnia", "design": {"dopant": "La", "codopant": "P", "share": 25}, "added_cations_1e14_per_cm2": {"La": 5.44, "P": 1.81}, "method": "Learned potentials made this structure. NEP89 quenched the two films, and PET-MAD relaxed them, and then, with every mass set to 25 u, melted the middle of the stack at 5000 K, held it at 3200 K for 4.5 ps, cooled it to 1400 K in 9 ps and then to 100 K, and relaxed it. r²SCAN at 500 eV (PAW, Γ point, dipole correction) then relaxed it for up to 12 steps, towards 0.12 eV/Å. Atoms tagged 0 stayed where the potentials put them, and those tagged 2 moved as one body. The undoped stacks' and crystalline oxides' values were calculated beforehand in the DFT code, with the same PAW files. A threshold shift is the vacuum step of a blank, which is the same stack with a layer of HfO₂, less this stack's. In trials with P alone, no chain of bonds joined the silica to the hafnia in 3 of 16 cells. The shift of such a cell is that of two separate faces with the oxide between them, and not of a bonded gate stack.", "check_against_measurements": "This method missed its check: for six elements, differences between mean shifts were 0.32 V off, where 0.25 was allowed and predicting no change gives 0.44. That supports a large change's direction, and not its size. The other quantities are unchecked. No measured shift was compared for P.", "limits": "There is no silicon channel, gate metal or fixed charge, and the layer was put at the interface by hand. The potentials have no explicit long-range electrostatics. PET-MAD's energies favour large dipoles more than r²SCAN's do, so it probably exaggerates differences between layers. The slab's free faces can set its gap. The melt's height is fixed by an assumed volume for each oxide, which the added thickness mostly repeats.", "note": "This is one small glass. Its step scatters from glass to glass by 0.6 to 1.2 V, depending on the layer, so only the mean of many is a prediction. A state's shares are as the DFT code divides it among the atoms, and another division would give other shares.", "zero_of_the_shifts": "The blank only adds HfO₂ to HfO₂, which should shift nothing, yet its vacuum step lies 0.26 ± 0.05 V from that of the stack with no layer, for an unknown cause. So the zero of these shifts is unsure by about that much, and those from the blank were mostly more negative than the measured ones.", "threshold_shift_of_all_cells_V": {"mean": -0.515, "standard_error": 0.074, "cells": 128, "mean_from_the_stack_with_no_layer": -0.25}, "r2SCAN": {"vacuum_step_hafnia_less_silica_eV": -2.207, "slab_gap_eV": 3.828, "highest_filled_state_shares": {"Si": 0.0, "O": 0.96, "Hf": 0.03, "La": 0.01, "P": 0.0}, "lowest_empty_state_shares": {"Si": 0.0, "O": 0.4, "Hf": 0.59, "La": 0.01, "P": 0.0}, "threshold_shift_V": 1.356, "largest_force_left_eV_per_angstrom": 0.109, "dopants": {"La": {"effective_coordination_number": 5.12, "oxygen_bond_angstrom": 2.393, "share_of_its_oxygens_on_Si": 0.32, "share_of_its_oxygens_on_Hf": 0.52}, "P": {"effective_coordination_number": 3.98, "oxygen_bond_angstrom": 1.543, "share_of_its_oxygens_on_Si": 0.0, "share_of_its_oxygens_on_Hf": 0.5}}, "Si_O_Si_bridges": 44, "oxygens_on_one_Si": 8, "O_O_bonds": 0}, "structure_from_the_learned_potentials": {"cell_angstrom": [10.5, 10.5, 30.0], "elements": "Si O Si O O O O O O Si O O O O Si Si O Si O Si O O O O Si O Si Si O O Si O O Si Si Si O O O Si O Si O O O Si Si Si Si O O O O O O O O O O O Si Si O O Si O O Si O O O O O O O Hf Hf O O Hf O O O Hf O O Hf O Hf O O Hf O Hf O O Hf Hf O O Hf O O Hf O O O O Hf Hf Hf O O O O O Hf O Hf O O O O O O O O Hf Hf O O O Hf Hf Hf O O O O O O Hf Hf O La O O P O O La O La O O O P La O O La La O O O O", "tags": "0001010000110101000111100111100111110110010100100001100100011101111000111121211111212121212121111122121121212222111221222221121112212212122212221111111111111111111111", "positions_angstrom": [[9.522, 5.212, 6.532], [1.116, 10.161, 7.742], [8.882, 2.516, 6.525], [1.902, 9.502, 10.926], [2.77, 6.05, 5.699], [8.148, 3.192, 12.386], [8.828, 3.955, 5.748], [6.67, 3.954, 9.098], [2.35, 8.626, 5.817], [1.227, 9.735, 6.152], [8.009, 8.303, 12.844], [9.574, 5.386, 12.661], [7.623, 1.512, 6.258], [4.252, 8.55, 9.865], [9.323, 7.994, 6.471], [3.358, 4.451, 9.278], [2.025, 3.406, 5.437], [4.542, 7.228, 8.982], [2.175, 1.933, 7.488], [3.405, 9.831, 10.422], [7.229, 0.88, 13.078], [0.832, 1.739, 9.734], [2.48, 1.997, 11.801], [5.944, 7.46, 8.164], [6.15, 8.318, 6.784], [4.276, 9.903, 11.83], [4.024, 9.136, 15.188], [9.832, 7.89, 9.638], [3.126, 0.455, 9.319], [8.635, 5.38, 7.899], [1.447, 2.0, 6.03], [7.172, 9.533, 10.584], [8.504, 1.239, 10.678], [7.394, 8.118, 11.364], [9.366, 4.09, 11.807], [1.436, 2.784, 10.855], [1.71, 0.561, 5.309], [4.26, 3.16, 9.552], [3.083, 7.491, 12.026], [3.375, 7.465, 6.268], [9.518, 6.581, 5.689], [7.481, 1.829, 11.834], [7.717, 8.217, 6.364], [4.218, 5.8, 9.672], [3.365, 7.484, 7.893], [2.111, 4.739, 6.413], [1.541, 8.084, 11.651], [8.258, 4.146, 8.874], [6.875, 0.624, 7.424], [3.033, 4.495, 7.708], [9.944, 7.774, 7.978], [5.85, 7.566, 11.657], [0.236, 3.154, 11.899], [5.924, 9.937, 6.876], [8.842, 2.826, 8.123], [9.745, 9.491, 9.971], [4.935, 7.755, 5.812], [0.576, 4.932, 6.911], [10.242, 9.147, 5.783], [0.643, 7.326, 10.456], [8.386, 10.352, 9.865], [5.771, 2.672, 9.528], [5.98, 1.523, 8.416], [8.433, 7.305, 10.35], [4.498, 8.303, 12.259], [9.072, 4.353, 10.236], [3.02, 10.305, 14.795], [1.67, 0.915, 8.64], [10.326, 1.927, 6.153], [8.086, 10.448, 8.269], [2.026, 4.149, 10.171], [0.759, 8.292, 13.007], [3.577, 6.913, 18.545], [4.946, 6.337, 21.092], [1.435, 4.639, 24.686], [2.524, 6.198, 16.887], [8.44, 6.084, 23.156], [8.334, 0.933, 21.101], [10.139, 10.2, 19.751], [10.399, 8.551, 20.711], [10.002, 7.386, 19.252], [1.937, 8.834, 20.518], [6.683, 2.248, 22.68], [10.074, 1.852, 20.338], [1.428, 2.196, 24.623], [2.536, 4.039, 16.716], [3.184, 3.492, 24.262], [8.826, 5.329, 15.735], [6.685, 3.498, 24.266], [1.613, 1.111, 21.016], [4.938, 9.89, 24.683], [3.199, 10.429, 20.101], [10.182, 7.491, 22.665], [3.191, 7.176, 20.519], [7.795, 8.746, 20.401], [1.432, 6.201, 21.002], [6.697, 10.471, 20.399], [4.862, 8.541, 17.964], [6.688, 10.218, 22.869], [8.441, 9.896, 24.68], [6.727, 3.421, 20.684], [3.188, 4.962, 22.871], [0.95, 6.19, 15.697], [6.781, 6.912, 20.349], [10.184, 10.218, 22.859], [4.713, 3.665, 20.871], [3.183, 2.241, 22.675], [8.525, 6.136, 21.058], [4.938, 0.833, 23.16], [10.188, 8.745, 24.249], [1.436, 0.83, 23.148], [10.177, 2.245, 22.669], [4.656, 8.74, 20.082], [1.113, 5.504, 18.223], [9.178, 4.82, 18.232], [8.436, 2.203, 24.632], [4.938, 6.081, 23.159], [6.508, 1.905, 19.472], [3.189, 8.744, 24.253], [6.698, 7.496, 22.674], [3.192, 7.49, 22.67], [3.19, 10.214, 22.862], [4.932, 4.642, 24.691], [3.371, 1.858, 19.227], [6.555, 7.342, 18.295], [1.437, 7.448, 24.618], [4.866, 0.596, 21.099], [10.421, 4.695, 16.677], [10.189, 5.213, 19.922], [8.448, 7.452, 24.631], [6.687, 4.969, 22.877], [3.501, 8.015, 16.262], [8.436, 0.837, 23.154], [1.437, 6.076, 23.152], [2.888, 2.978, 20.729], [4.931, 2.199, 24.636], [8.434, 8.297, 15.813], [4.943, 7.449, 24.629], [8.437, 4.647, 24.687], [10.187, 4.963, 22.866], [0.961, 3.553, 20.247], [6.693, 8.746, 24.259], [10.183, 3.492, 24.258], [1.439, 9.89, 24.673], [9.693, 7.027, 14.124], [4.798, 8.461, 13.892], [3.466, 3.066, 14.592], [9.042, 1.906, 16.904], [6.695, 5.005, 19.491], [7.675, 2.607, 16.856], [7.083, 5.037, 17.158], [8.874, 0.48, 16.349], [8.675, 8.974, 17.904], [8.87, 3.518, 20.554], [6.115, 2.158, 11.013], [3.583, 10.106, 18.186], [3.772, 3.985, 15.758], [5.17, 1.433, 17.621], [9.593, 1.847, 18.352], [5.035, 3.515, 16.519], [7.256, 9.76, 14.535], [1.954, 1.474, 13.798], [6.43, 10.034, 18.431], [10.141, 2.694, 16.105], [3.998, 5.492, 15.502], [5.3, 9.707, 16.097]]}, "structure_after_r2SCAN": {"cell_angstrom": [10.5, 10.5, 30.0], "elements": "Si O Si O O O O O O Si O O O O Si Si O Si O Si O O O O Si O Si Si O O Si O O Si Si Si O O O Si O Si O O O Si Si Si Si O O O O O O O O O O O Si Si O O Si O O Si O O O O O O O Hf Hf O O Hf O O O Hf O O Hf O Hf O O Hf O Hf O O Hf Hf O O Hf O O Hf O O O O Hf Hf Hf O O O O O Hf O Hf O O O O O O O O Hf Hf O O O Hf Hf Hf O O O O O O Hf Hf O La O O P O O La O La O O O P La O O La La O O O O", "tags": "0001010000110101000111100111100111110110010100100001100100011101111000111121211111212121212121111122121121212222111221222221121112212212122212221111111111111111111111", "positions_angstrom": [[9.522, 5.212, 6.532], [1.116, 10.161, 7.742], [8.882, 2.516, 6.525], [1.892, 9.524, 11.046], [2.77, 6.05, 5.699], [8.163, 3.123, 12.407], [8.828, 3.955, 5.748], [6.67, 3.954, 9.098], [2.35, 8.626, 5.817], [1.227, 9.735, 6.152], [7.991, 8.182, 12.786], [9.612, 5.316, 12.62], [7.623, 1.512, 6.258], [4.213, 8.529, 9.899], [9.323, 7.994, 6.471], [3.359, 4.443, 9.278], [2.025, 3.406, 5.437], [4.542, 7.228, 8.982], [2.175, 1.933, 7.488], [3.391, 9.818, 10.451], [7.178, 0.799, 13.085], [0.816, 1.732, 9.712], [2.534, 1.904, 11.682], [5.944, 7.46, 8.164], [6.15, 8.318, 6.784], [4.223, 9.806, 11.907], [3.991, 8.639, 15.155], [9.82, 7.87, 9.623], [3.109, 0.406, 9.324], [8.635, 5.38, 7.899], [1.447, 2.0, 6.03], [7.152, 9.465, 10.548], [8.484, 1.174, 10.714], [7.384, 8.034, 11.302], [9.384, 3.998, 11.795], [1.462, 2.754, 10.846], [1.71, 0.561, 5.309], [4.265, 3.154, 9.537], [3.021, 7.403, 11.983], [3.375, 7.465, 6.268], [9.518, 6.581, 5.689], [7.456, 1.772, 11.862], [7.717, 8.217, 6.364], [4.213, 5.801, 9.669], [3.365, 7.484, 7.893], [2.111, 4.739, 6.413], [1.499, 8.034, 11.659], [8.258, 4.146, 8.874], [6.875, 0.624, 7.424], [3.033, 4.495, 7.708], [9.944, 7.774, 7.978], [5.832, 7.471, 11.533], [0.242, 3.072, 11.866], [5.924, 9.937, 6.876], [8.842, 2.826, 8.123], [9.733, 9.461, 9.993], [4.935, 7.755, 5.812], [0.576, 4.932, 6.911], [10.242, 9.147, 5.783], [0.647, 7.324, 10.433], [8.368, 10.316, 9.866], [5.777, 2.671, 9.532], [5.98, 1.523, 8.416], [8.43, 7.245, 10.288], [4.478, 8.148, 12.191], [9.062, 4.314, 10.241], [2.893, 9.714, 14.789], [1.67, 0.915, 8.64], [10.326, 1.927, 6.153], [8.086, 10.448, 8.269], [2.032, 4.138, 10.174], [0.717, 8.325, 13.011], [3.404, 6.387, 18.483], [4.767, 5.818, 21.048], [1.248, 4.091, 24.642], [2.388, 5.68, 16.806], [8.253, 5.536, 23.112], [8.167, 0.393, 21.073], [9.959, 9.687, 19.677], [10.162, 8.044, 20.664], [9.792, 6.889, 19.205], [1.724, 8.283, 20.48], [6.496, 1.7, 22.636], [9.883, 1.332, 20.29], [1.241, 1.648, 24.58], [2.217, 3.549, 16.624], [2.997, 2.944, 24.219], [8.646, 5.063, 15.71], [6.498, 2.95, 24.223], [1.424, 0.571, 20.985], [4.751, 9.342, 24.639], [2.994, 9.871, 20.05], [9.995, 6.943, 22.621], [2.999, 6.633, 20.455], [7.622, 8.224, 20.387], [1.264, 5.63, 20.963], [6.507, 9.958, 20.384], [4.705, 8.034, 17.931], [6.501, 9.67, 22.826], [8.254, 9.348, 24.637], [6.54, 2.914, 20.644], [3.001, 4.414, 22.827], [0.792, 5.875, 15.692], [6.605, 6.376, 20.287], [9.998, 9.67, 22.815], [4.514, 3.134, 20.844], [2.996, 1.693, 22.631], [8.336, 5.6, 21.012], [4.751, 0.285, 23.117], [10.001, 8.197, 24.205], [1.249, 0.282, 23.104], [9.99, 1.697, 22.625], [4.441, 8.206, 20.046], [0.922, 5.042, 18.167], [8.974, 4.311, 18.171], [8.249, 1.655, 24.588], [4.751, 5.533, 23.116], [6.314, 1.376, 19.476], [3.002, 8.196, 24.209], [6.511, 6.948, 22.63], [3.005, 6.942, 22.626], [3.003, 9.666, 22.818], [4.745, 4.094, 24.647], [3.184, 1.308, 19.203], [6.398, 6.828, 18.242], [1.25, 6.9, 24.574], [4.665, 0.042, 21.066], [10.216, 4.315, 16.61], [10.01, 4.691, 19.84], [8.261, 6.904, 24.587], [6.5, 4.421, 22.833], [3.542, 7.428, 16.165], [8.249, 0.289, 23.11], [1.25, 5.528, 23.108], [2.692, 2.439, 20.68], [4.744, 1.651, 24.593], [8.287, 8.01, 15.717], [4.756, 6.901, 24.585], [8.25, 4.099, 24.644], [10.0, 4.415, 22.823], [0.767, 3.014, 20.167], [6.506, 8.198, 24.215], [9.996, 2.944, 24.215], [1.252, 9.342, 24.63], [9.669, 6.861, 14.147], [4.826, 8.142, 13.815], [3.142, 2.37, 14.594], [8.758, 1.511, 16.914], [6.493, 4.472, 19.422], [7.366, 2.172, 16.896], [6.864, 4.573, 17.054], [8.605, 0.1, 16.325], [8.477, 8.526, 17.849], [8.679, 3.0, 20.525], [6.113, 2.14, 11.015], [3.376, 9.547, 18.137], [3.449, 3.383, 15.661], [4.968, 0.936, 17.587], [9.317, 1.372, 18.344], [4.707, 2.988, 16.49], [7.143, 9.579, 14.476], [1.956, 0.629, 13.343], [6.235, 9.512, 18.44], [9.799, 2.338, 16.121], [3.704, 4.874, 15.322], [5.202, 9.271, 16.098]]}, "run_times": ["melt and quench of 2 cells with the learned potential PET-MAD, 64 runs (166 atoms): 2,518 to 6,995 s each on 4 vCPUs (AMD EPYC, Intel Xeon).", "r²SCAN relaxation, 128 runs (166 atoms): 120 to 967 s each on 16 vCPUs (AMD EPYC, Intel Xeon).", "HSE06 single point, 4 runs (166 atoms): 465 to 1,938 s each on 16 vCPUs (AMD EPYC, Intel Xeon)."]}